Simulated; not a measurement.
{"formula": "La2Cu4InAl3", "space_group": "P-4m2", "property": "optical response and colour of a metal", "method": {"name": "r²SCAN", "program": "dft", "known_error": "In our tests on 21 metals, its reflectance near 633 nm missed the measured one by 4 percentage points in the median, but by 19 to 28 in copper, TiN and AuAl₂, and in an earlier test by 38 in VN."}, "notes": ["The spectrum is that of independent particles, without local fields or spin–orbit coupling. The free electrons' damping isn't calculated, but taken as 0.1 eV. The transitions between bands are smeared by 0.1 eV, and their lifetimes, which would smooth peaks and dips, are left out.", "A reflectance is a flat surface's at normal incidence, and the colour is that of its mirror reflection in daylight. They and ε are means over polarisations. The film is free-standing and has that mean ε, and the sunlight is AM1.5G. The sphere is far smaller than the wavelength, and a value for a range is a mean over photon energy.", "r²SCAN puts the filled d bands of Cu too high, so any transitions from them begin too low, in a true metal by some tenths of an eV. r²SCAN misplaces the f levels of La, so the transitions from or to them are unreliable.", "The lowest plasmon is taken as the first energy at which ε₁ rises through zero with an ε₂ under 2, or under 5 if that zero is sharp. The strongest peak of energy loss can lie far higher. Over 8 eV ε₁ often grazes zero, so the plasmon can be many eV wide, and another zero could have counted. Its energy hasn't been tested against measurement."], "structure": {"cell": {"a": 4.346, "c": 10.282}, "sites": [["La", "2g", 0, 0.5, 0.2379], ["Cu", "1a", 0, 0, 0], ["Cu", "1b", 0.5, 0.5, 0], ["Cu", "2g", 0, 0.5, 0.6422], ["In", "1c", 0.5, 0.5, 0.5], ["Al", "1d", 0, 0, 0.5], ["Al", "2g", 0, 0.5, 0.8826]], "relaxed_in": "r²SCAN", "starting_structure": "a calculated one from the Alexandria database"}, "values": {"unscreened_plasma_energy_of_free_electrons_eV": 4.74, "least_unscreened_plasma_energy_over_polarisations_eV": 4.24, "polarisation_of_plasmon_and_onset": "across c", "lowest_plasmon_eV": 12.78, "interband_onset_eV": null, "reflectance_percent": {"450 nm": 52, "550 nm": 50, "633 nm": 50, "650 nm": 50}, "permittivity_at_633_nm": {"ε1": -0.7, "ε2": 13}, "interband_ε2": {"0.5 eV": 65, "0.75 eV": 36, "1 eV": 29, "1.25 eV": 21, "1.5 eV": 15, "2 eV": 14, "3 eV": 7.9, "5 eV": 8.7}, "plasmonic_quality_−ε1/ε2_at_633_nm": 0.05, "colour_CIELAB": {"L*": 76, "a*": 1, "b*": -2, "C*": 2}, "sunlight_absorbed_by_an_opaque_piece_percent": 38, "daylight_through_a_10_nm_film_percent": 32, "width_of_hyperbolic_range_eV": 0.0, "absorption_of_a_small_sphere_in_water_um2_per_um3": {"400 to 700 nm": 23, "700 to 1350 nm": 6.6}, "mean_interband_ε2_from_800_to_2500_nm": 30}, "ground_state": {"method": "r²SCAN", "program": "dft", "energy_above_hull_meV_per_atom": 68, "magnetic_order": "none"}, "notes_on_the_results": {"notes": ["The free electrons' plasma energy is 4.74 eV (5.0 across c and 4.2 along c). The plasmon is given for light polarised across c, where the crystal conducts best. That polarisation's ε₁ first rises through zero at 1.86 eV, but with an ε₂ of 13 that is too damped to count as a plasmon. The lowest zero that is sharp, or has little loss, is the plasmon at 12.78 eV.", "Up to 8 eV, the mean ε₂ of the transitions between bands has local peaks of 14 at 2.1 eV and 10 at 4.1 eV. For light polarised across c, the ε₂ of the transitions between bands is already over 1 at 0.3 eV, the lowest energy that is looked at, so no onset is given. A clear window, in which it stays under 1 just above the plasmon, is looked for only where the plasmon lies under 5 eV.", "At 633 nm, by axis, ε is 0.56 + 17i across c and −3.2 + 6.5i along c.", "Between 0.5 and 5 eV, a small sphere of it in water absorbs with its most prominent peak at 3.02 eV, where its cross-section for each volume is 39 μm² per μm³ and ε is −2.6 + 7.2i for the polarisation that absorbs most. By 5 eV that cross-section has risen further, to 59. The sphere's plasmon needs ε₁ near −3.5 and a small ε₂.", "From 2.12 eV to 2.82 eV, ε₁ is negative for one polarisation and positive for another, and that is the widest of several such stretches. But to count as hyperbolic it has to be larger in size than ε₂ in both, and no such range is 0.05 eV wide. Within that stretch it comes nearest at 2.44 eV, where ε is −4.1 + 14i across c and 2.6 + 10i along c."]}, "run_times": {"this_property": ["r²SCAN single point with independent-particle optics (10 atoms, 294 k-points, 147-point k-mesh for the optics, 144 bands, k·p interpolation between the k-points): 2.0 min on 4 vCPUs (AMD EPYC)."]}}